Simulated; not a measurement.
{"formula": "Mg3As2", "space_group": "Ia-3", "property": "point defect", "of": {"defect": "Al on Mg's site"}, "method": {"name": "HSE06 supercell at one k-point, with the atoms held where r²SCAN left them after a search in PBEsol, and corrected for its size", "program": "VASP 6.6.1, with our DFT code for the band gap and the permittivities, and pydefect 0.10.1 for the correction"}, "notes": ["Charges from +1 to −1 were calculated, in a supercell of 80 atoms whose images lie 12.4 Å apart. There, at one mean-value k-point, away from Γ, VASP relaxed twelve defect structures with PBEsol, and then, with r²SCAN, the best at each charge that the defect held. A relaxation stops, often at its first step in the second functional, once it is predicted to gain under 4 meV more in the first or 8 meV in the second, and that gain is counted. One that runs out of steps may have up to 50 meV left. The size correction (after Kumagai and Oba) uses a static permittivity of 11.7.", "Only the nearest neighbours are listed, so longer bonds may be left out.", "A shallow level's depth isn't the hybrid's own, since the model takes its mass and permittivity from the study in r²SCAN.", "The remaining notes are on the crystal's structure and ground state.", "The gap in r²SCAN is typically 20 to 30% too narrow, by our tests."], "caution": "Some of these results are doubtful; see the notes after them.", "structure": {"cell": {"a": 12.362}, "sites": [["Mg", "48e", 0.105, 0.1357, 0.6295], ["As", "8a", 0, 0, 0], ["As", "24d", 0.2722, 0, 0.25]], "relaxed_in": "r²SCAN", "starting_structure": "a calculated one from the Materials Project"}, "values": {"host_band_gap_eV": 2.05, "stable_charges": [1, 0], "transition_levels": [{"charges": "+1/0", "above_valence_band_eV": 2.02, "below_conduction_band_eV": 0.03, "kind": "shallow donor"}]}, "ground_state": {"method": "r²SCAN", "program": "our DFT code", "energy_above_hull_meV_per_atom": 0, "magnetic_order": "none"}, "notes_on_the_results": {"notes": ["VASP then ran HSE06 on three of the defect's structures and on the perfect cell, with the atoms held. Those are the states that were stable in r²SCAN or might become so, and the hybrid hasn't tested any other charge. The valence-band top is the perfect cell's highest level, moved by r²SCAN's step from its k-point to the true top, and the gap of 2.1 eV is HSE06's by our DFT code.", "As the Fermi level rises through the gap, the defect's charge goes from +1 to 0. (+1/0) is shallow: no deeper state of its electron was found, and a hydrogen-like model with a calculated band mass of 0.34 free-electron masses binds it by roughly 0.034 eV. No negative state was found to be stable in the gap (though the crossing (+1/−1) lies only 0.03 eV inside the conduction band).", "Counting from the valence-band top, the study from r²SCAN's energies, in the same gap, has (+1/0) shallow, about 0.034 eV from the conduction-band bottom by a hydrogen-like model.", "At a charge of +1, it has 4 As at 2.50 to 2.54 Å, where Mg had 4 As at 2.61 to 2.71 Å.", "In HSE06 some of the charge is in a band at a charge of 0, so that state is left out.", "These further numbers aren't settled. A state at a charge of 0 isn't counted, since some of the charge is in a band. If it is counted, then by HSE06's own states, at +1, 0 and −1, (+1/0) lies 0.15 eV inside the conduction band. The energy of so spread an electron depends on the cell. At its one k-point, the perfect crystal's lowest empty level lies 0.45 eV above the conduction-band bottom, and the electron gains up to 0.07 eV by exchange with itself."], "on_the_method": {"known_error": "Twenty donors' levels were 0.13 eV from measured ones on average, but the eight deeper than 0.1 eV were 0.3 off and the worst 1.2."}}, "run_times": {"this_property": ["Our DFT code, r²SCAN single point (40 atoms, 3×3×3 k-mesh): 24 s on 4 vCPUs (Intel Xeon).", "Our DFT code, HSE06 single point (40 atoms, 2×2×2 k-mesh): 64 s on 32 vCPUs (Intel Xeon).", "Our DFT code, r²SCAN single point with band energies (40 atoms, 3×3×3 k-mesh, bands at 4 k-points): 10 s on 16 vCPUs (Intel Xeon).", "Our DFT code, r²SCAN DFPT Γ-point phonons, permittivity and Born charges with their ground state (40 atoms, 3×3×3 k-mesh, further k-points of its own for the field's response): 2.6 min on 16 vCPUs (AMD EPYC).", "pydefect, finite-size charge corrections, 14 runs: 2 to 3 s each on 4 vCPUs, summing to 32 s.", "Its runs, timed or not, include those on the perfect crystal, and the semilocal search for the defect's structures."]}}